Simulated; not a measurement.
{"formula": "NaCu2PSe4", "space_group": "I-42m", "property": "relaxed structure and formation energy", "method": {"name": "r²SCAN", "program": "dft", "known_error": "On compounds other than oxides and halides in our tests, it missed measured formation enthalpies by 0.06 eV per atom and volumes by 1.6% on average. Its competing phases and elements may have used any of our builds. Put on one zero, their energies agreed within 0.13 meV per atom in nine of ten, but about one magnetic run in fifty ended in another state."}, "notes": ["A learned potential took the relaxation's first steps, and DFT finished it. No distortion of lower symmetry was looked for, except any that an order of spins or orbitals brings, so the crystal may be unstable against one.", "The hull is built from a list of measured and predicted phases of these elements, in the same method. Most of those were relaxed by a learned potential and then loosely by DFT, which in a few left the potential's cell as it was.", "In our tests the cohesive energies of 22 transition metals missed by 0.4 eV per atom on average, and a compound carries its elements' errors in proportion.", "The formation energy is relative to bcc Na, fcc Cu, black P (measured enthalpies usually start from red P or else from white P, which lies higher) and trigonal Se.", "Our list of phases has no other structure of this formula, so none was compared.", "r²SCAN puts Cu's and Ag's filled d levels too high, so such a compound's gap is typically 0.6 to 1.1 eV too narrow, and can close."], "structure": {"cell": {"a": 6.101, "c": 9.612}, "sites": [["Na", "2a", 0, 0, 0], ["Cu", "4d", 0, 0.5, 0.25], ["P", "2b", 0, 0, 0.5], ["Se", "8i", 0.2097, 0.2097, 0.3623]], "relaxed_in": "r²SCAN", "before_relaxation": {"source": "a calculated one from the Alexandria database", "space_group": "I-42m", "cell": {"a": 6.137, "c": 9.803}, "sites": [["Na", "2a", 0, 0, 0], ["Cu", "4d", 0, 0.5, 0.25], ["P", "2b", 0, 0, 0.5], ["Se", "8i", 0.2102, 0.2102, 0.362]]}}, "values": {"formation_energy_eV_per_atom": -0.422, "energy_above_hull_meV_per_atom": 27, "cohesive_energy_eV_per_atom": 3.22, "band_gap_eV": 1.14, "gap_is_direct": false, "least_direct_gap_eV": 1.29, "density_g_per_cm3": 4.61, "volume_Å3_per_atom": 22.36, "magnetic_order": "none", "dimensions_of_bonding": 3, "is_polar": false, "nearest_neighbours_Å": {"P–Se": 2.24, "Cu–Se": 2.44, "Na–Se": 2.83}, "neighbours": {"Na": "4 Se at 2.83 Å [NaSe₄ tetrahedron, angles 103 to 124°]", "Cu": "4 Se at 2.44 Å [CuSe₄ tetrahedron, angles 101 to 127°]", "P": "4 Se at 2.24 Å", "Se": "1 P at 2.24 Å, 2 Cu at 2.44 Å and 1 Na at 2.83 Å"}, "shortest_distances_of_other_pairs_Å": {"Na–Cu": 3.88}, "lowest_mixture_of_other_formulas": [{"formula": "Cu3PSe4", "space_group": "Pmn2_1", "share_of_atoms": 0.5, "formation_energy_eV_per_atom": -0.206, "structure_is_from": "the Materials Project"}, {"formula": "Na4P2Se6", "space_group": "C2/m", "share_of_atoms": 0.375, "formation_energy_eV_per_atom": -0.857, "structure_is_by_analogy": true}, {"formula": "CuSe", "space_group": "P-3m1", "share_of_atoms": 0.125, "formation_energy_eV_per_atom": -0.203, "structure_is_from": "our own calculations"}], "energy_above_that_mixture_meV_per_atom": 27}, "notes_on_the_results": {"notes": ["Through its 4 Se, Na shares corners with 8 Cu and 4 P. Through its 4 Se, Cu shares corners with 4 Na, 4 Cu (Cu–Se–Cu 125°) and 4 P. Through its 4 Se, P shares corners with 4 Na and 8 Cu.", "No moments survive from a start with parallel spins.", "The band gap is indirect, from the zone-boundary point k = (0.5, 0.5, 0) to Γ. The least direct gap lies at Γ. Here k is in the reciprocal axes of the conventional cell."]}, "run_times": {"relaxation_and_ground_state": ["The learned potential PET-MAD, first guess at the structure, which DFT may not use (8 atoms): 11 s on 4 vCPUs (AMD EPYC).", "r²SCAN single point, 2 runs (8 atoms): 11 s (75 k-points, spin-polarised) and 21 s (200 k-points) on 4 vCPUs (Intel Xeon).", "r²SCAN relaxation (8 atoms, 75 k-points, 5 steps): 25 s on 4 vCPUs (Intel Xeon).", "r²SCAN single point with band energies, 2 runs (8 atoms, 75 k-points): 19 s (bands at 14 k-points) and 29 s (bands at 60 k-points) on 4 vCPUs (Intel Xeon).", "Together these used 7.7 vCPU-minutes."]}}